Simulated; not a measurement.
{"fragment": "cyclo[C(CHCH)CCCHCHCH]", "formula": "C8H5", "face": "Mo(321)", "about": "Part of a network of reactions for the thermal atomic layer deposition of Mo on itself. The slab was cut from the crystal at rev-vdW-DF2's lattice (a = 3.149 Å), and is 8.2 Å thick, with its lowest 45% of atoms held. It has narrow (110) terraces, between close-packed steps. In rev-vdW-DF2's tests of this slab with Cl, CO and an adatom, a finer k-mesh than the energies' moved an energy of adsorption by up to 0.02 eV (0.9%), a wider cell (where the site was the same) by 0.010 eV (0.5%), and more held layers by 0.007 eV (0.4%), where the percentages are of those energies' mean size.", "method": "Plane-wave PAW DFT. rev-vdW-DF2 made the structures and vibrations, from starts that learned potentials proposed, and r²SCAN+rVV10, optB88-vdW and RPBE are single points on those structures. optB88-vdW is close kin to rev-vdW-DF2, so their agreement shows little, and RPBE has no dispersion, so it binds large fragments too weakly. A star marks what is adsorbed. Each fragment is alone in its cell on a clean face, where a film that grows is crowded and rough. Energies are electronic, with no zero-point energy unless they say so. The slab is Mo66, with its lowest 30 atoms held, in a cell of 1.11 nm² by 25 Å, with a dipole correction. Its k-mesh is 2×2 shifted for structures and 3×3 for energies, which are extrapolated from a Gaussian smearing of 0.2 eV. Each energy had a search for lower electronic states. rev-vdW-DF2's also tested for a magnet, and the other methods have spin only where it found one. Free molecules and solids were relaxed in rev-vdW-DF2 too, in cells and meshes of their own, and each method has one cutoff for them and the slab. Atoms count as bonded within 1.22 times the sum of their covalent radii plus 0.1 Å, and hollows of different stacking aren't told apart. Wavenumbers are with the slab held still, so by the reduced mass the stretch of a bond to one of its atoms is too low, by up to about half where that atom is much the lighter.", "search": "The learned potential PET-MAD relaxed 112 starts, which were made by docking it at random sites. It then tried 96 changes to the lowest. Another learned potential relaxed 144 more starts. DFT relaxed 5 of the proposed structures.", "known_errors": ["Against 9 binding energies of H, O and small molecules on Ru, Rh and Ir, derived from measurements, the mean absolute error was 0.33 eV (29% of the mean size) in rev-vdW-DF2, 0.49 (43%) in r²SCAN+rVV10, 0.33 (29%) in optB88-vdW and 0.29 (25%) in RPBE. In rev-vdW-DF2, all of them were too strong. RPBE's error is mostly that of NH₃ and two alkanes, which it binds too weakly or not at all. In rev-vdW-DF2, 7 differences between them of over 0.2 eV (0.61 on average) were 25% off, and 100% had the right sign. So rev-vdW-DF2 missed our pass mark (0.2 eV and 25%, with differences under 50% off and 85% right in sign). Trends between faces are barely tested. No measured case had a halogen, a precursor or a large ligand, or was on Mo or a compound.", "A random 75 early fragments were searched again, about three times as hard and from another seed. In rev-vdW-DF2 that found a state over 0.1 eV lower (3% of a mean formation energy) in 6 of them, by at most 0.8 eV. The larger ones among them had had about 50 to 65 starts on PET-MAD, where later ones have 112."], "first_starts_that_became_something_else_on_PET-MAD": {"cyclo[C(CHCH)CCCHCCH]* + H*": 4, "cyclo[C(CCH)CCCHCHCH]* + H*": 2, "cyclo[C(CHCH)CCCCHCH]* + H*": 2, "CHCHCHCCC* + C2H2*": 1, "others": 6}, "formation_energy_eV": {"reaction": "8 CH4(g) → cyclo[C(CHCH)CCCHCHCH]* + 13.5 H2(g)", "rev-vdW-DF2": 5.87, "r²SCAN+rVV10": 6.8, "optB88-vdW": 6.15, "RPBE": 8.88, "range": "3.01 eV, 43% of their mean size (0.93 eV without RPBE)", "signs": "agree"}, "in_rev-vdW-DF2": {"bonded": "C to 3 Mo (×3); H to 1 Mo; C to 1 Mo (×4); C to 2 Mo", "bonds_to_the_slab_Å": {"C1–Mo(s)": [2.19, 2.2, 2.31], "H2–Mo(s)": [1.98], "C3–Mo(s)": [2.52], "C5–Mo(s)": [2.34], "C6–Mo(s)": [2.25, 2.26, 2.42], "C7–Mo(s)": [2.15, 2.29, 2.53], "C8–Mo(s)": [2.33], "C10–Mo(s)": [2.33], "C12–Mo(s)": [2.42, 2.64]}, "own_bonds_Å": {"C1–H2": 1.16, "C1–C3": 1.47, "C3–C5": 1.43, "C5–C6": 1.47, "C6–C7": 1.48, "C7–C8": 1.45, "C8–C10": 1.42, "C5–C12": 1.46, "C10–C12": 1.44}, "bader_charge_e": -2.38, "bader_charges_e": {"C1": -0.67, "C3": -0.16, "C5": -0.09, "C6": -0.53, "C7": -0.54, "C8": -0.15, "C10": -0.14, "C12": -0.21}, "work_function_eV": {"clean": 4.45, "with_it": 4.0}, "d_band_centre_of_the_bonded_atoms_when_clean_eV": -0.2, "largest_move_of_a_slab_atom_Å": 0.16, "wavenumbers_cm-1": "137 215 219 252 258 274 324 344 417 437 480 509 550 583 607 616 722 737 767 787 817 893 966 991 1076 1083 1137 1163 1231 1278 1308 1363 1390 1413 2350 2983 2998 3016 3088", "poses_and_their_eV_above_it_on_the_structures_mesh": [["C to 3 Mo (×3); H to 1 Mo; C to 1 Mo (×4); C to 2 Mo", 0.0], ["C to 4 Mo; H to 1 Mo; C to 2 Mo (×2); C to 1 Mo (×4); C to 3 Mo", 0.32], ["C to 3 Mo (×2); C to 2 Mo (×3); C to 4 Mo; C to 1 Mo (×2)", 0.44], ["C to 3 Mo (×2); H to 1 Mo; C to 1 Mo (×5); C to 4 Mo", 0.6], ["C to 4 Mo (×2); H to 1 Mo; C to 2 Mo; C to 1 Mo (×4); C to 3 Mo", 0.69]], "structure_Å": "C1 0.00 0.00 0.51; H2 -0.41 0.94 1.05; C3 -0.39 -1.15 1.34; H4 -1.10 -1.00 2.16; C5 0.56 -2.21 1.41; C6 1.73 -2.11 0.52; C7 2.57 -3.33 0.47; C8 2.54 -4.33 1.52; H9 3.45 -4.90 1.76; C10 1.34 -4.45 2.27; H11 1.24 -5.20 3.06; C12 0.29 -3.49 2.04; H13 -0.59 -3.57 2.69; Mo(s) -1.05 -0.62 -1.45; Mo(s) 1.88 -0.15 -0.60; Mo(s) -0.07 1.86 -0.67; Mo(s) -1.06 -3.21 0.06; Mo(s) 0.92 -2.56 -1.54; Mo(s) 3.86 -1.99 -0.62; Mo(s) 2.99 -4.40 -1.50; Mo(s) 0.90 -5.19 0.11"}, "run_times": ["a search for a fragment's poses with the learned potential PET-MAD (79 atoms): 789 s on 16 vCPUs (Intel Xeon).", "relaxations with a learned potential, and not DFT (79 atoms): 23 s on one shared H100.", "rev-vdW-DF2 relaxation of a slab, 6 runs (66 to 79 atoms): 29 to 329 s each on 16 vCPUs (AMD EPYC, Intel Xeon).", "rev-vdW-DF2 single point on a slab, with a search for lower electronic states, 3 runs (66 to 79 atoms): 16 to 430 s each on 16 vCPUs (AMD EPYC).", "r²SCAN+rVV10 single point on a slab, with a search for lower electronic states, 2 runs (66 to 79 atoms): 117 to 199 s each on 16 vCPUs (AMD EPYC).", "optB88-vdW single point on a slab, with a search for lower electronic states, 2 runs (66 to 79 atoms): 36 to 113 s each on 16 vCPUs (AMD EPYC, Intel Xeon).", "RPBE single point on a slab, with a search for lower electronic states, 2 runs (66 to 79 atoms): 34 to 59 s each on 16 vCPUs (AMD EPYC).", "rev-vdW-DF2 force constants of an adsorbate by finite differences in the DFT code, 3 runs (79 atoms): 392 to 740 s each on 16 vCPUs (AMD EPYC)."]}